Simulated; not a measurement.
{"formula": "AcIBrF", "space_group": "R3m", "property": "orbital make-up of the electronic states", "method": {"name": "r²SCAN+rVV10, with Löwdin's projections of the states", "program": "our DFT code", "known_error": "In our tests on 61 crystals, our DFT code and VASP agreed within 0.05 eV on a centre and 1 point on a share nine times in ten, but another choice of orbitals often changes a share by 10 to 60% of itself, and typically moves a centre by 0.1 eV, or by 0.3 for an early metal's d and 0.7 for a metal's p."}, "notes": ["Our DFT code projects the states on free atoms' orbitals, made orthogonal by Löwdin's method, and our own script averages over energy, so counts and shares are approximate.", "A shell's centre is the mean energy of the middle 80% of its filled states, over all its element's atoms, and its marks are the means around their 10% and 90% points. Its count includes its share of the bonds, so a formally empty shell has one too.", "What a shell has below the lowest energy that is counted, as in the 2s bands of N, O and F, is left out, so its count can be short.", "Energies are from the valence-band top, and states are counted down to −12 eV. A shell may have gaps between its marks, so its centre is a mean and needn't be a level. Weight in a distant band can pull a mark far out, and the centre too.", "The shares of the highest filled and the lowest empty state are means over any states that are degenerate with them. Those within 0.3 eV can differ, since a flatter band nearby can outweigh that state.", "The rest of the states lies in shells that aren't named, such as most elements' outer s, or in no orbital, as between the atoms. Most metals' empty p shells aren't projected on, so their neighbours' counts and shares take in part of that weight.", "The d shell of Ac is wide enough to take in part of the neighbours' states, so its weight in the filled states can be too high.", "The f shell of Ac is empty in the free atom, so its count is mixed in from other states, and its weight in the filled states depends much on the projection.", "r²SCAN puts the empty f levels of Ac too low, so their share of the lowest empty states can be too high.", "These states are calculated without spin–orbit coupling, which would split Br 4p and I 5p.", "The remaining notes are on the crystal's structure and ground state.", "The gap of a halide in r²SCAN+rVV10 is typically 25 to 35% too narrow, by our tests.", "With spin–orbit coupling a gap in r²SCAN+rVV10 is usually too narrow, so it needn't be nearer the real one than the gap without."], "structure": {"cell": {"a": 4.393, "c": 22.377}, "sites": [["Ac", "3a", 0, 0, 0], ["I", "3a", 0, 0, 0.2309], ["Br", "3a", 0, 0, 0.4207], ["F", "3a", 0, 0, 0.667]], "relaxed_in": "r²SCAN+rVV10", "starting_structure": "a calculated one from the Alexandria database"}, "values": {"filled_shells": {"Ac 6d": {"electrons_per_atom": 1.3, "centre_eV": -2.83, "lower_mark_eV": -7.5, "upper_mark_eV": -0.7}, "Ac 5f": {"electrons_per_atom": 0.4, "centre_eV": -2.57, "lower_mark_eV": -7.1, "upper_mark_eV": -0.5}, "I 5p": {"electrons_per_atom": 5.2, "centre_eV": -0.86, "lower_mark_eV": -1.9, "upper_mark_eV": -0.3}, "Br 4p": {"electrons_per_atom": 5.3, "centre_eV": -1.77, "lower_mark_eV": -2.3, "upper_mark_eV": -1.0}, "F 2p": {"electrons_per_atom": 5.4, "centre_eV": -4.7, "lower_mark_eV": -5.2, "upper_mark_eV": -3.7}}, "shares_within_0.3_eV_of_the_valence_band_top_percent": {"I 5p": 84, "Ac 6d": 5, "Br 4p": 5, "Ac 5f": 2, "F 2p": 2, "the rest": 1}, "shares_within_0.3_eV_of_the_conduction_band_bottom_percent": {"Ac 6d": 68, "Ac 5f": 8, "Br 4p": 4, "I 5p": 2, "the rest": 18}, "shares_of_the_highest_filled_state_percent": {"I 5p": 86, "Ac 6d": 5, "Br 4p": 3, "F 2p": 3, "Ac 5f": 2, "the rest": 1}, "shares_of_the_lowest_empty_state_percent": {"Ac 6d": 68, "Ac 5f": 7, "Br 4p": 4, "I 5p": 1, "the rest": 21}}, "ground_state": {"method": "r²SCAN+rVV10", "program": "our DFT code", "energy_above_hull_meV_per_atom": 10, "magnetic_order": "none"}, "run_times": {"this_property": ["Our DFT code, r²SCAN+rVV10 single point with density of states (4 atoms, 7×7×7 k-mesh, 15×15×15 k-mesh for the density of states): 22 s on 16 vCPUs (AMD EPYC)."]}}